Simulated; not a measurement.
{"subject": "A step of wet etching: the In–O bond of InF₂(H₂O)–OIn(OH)₂(H₂O), attacked in water by HCl, with 3 further water molecules", "context": "The cluster is a free molecule that stands for one site of In₂O₃, with no lattice to hold it. A metal starts with at most four neighbours here, fewer than it has in many solids, and so may react far more easily than its film. Its levels include its uptake of water, which is taken to be fast, so they aren't like for like with a nonmetal's. It can take up only the case's own few waters, which it shares with any second metal, so it may still have too few. The etchant is met in hydrochloric acid and the SC-2 clean. Clusters and etchants are crossed systematically, so this needn't be a workable etch, and one step's rate isn't a film's etch rate.", "cluster_smiles": "[OH][In]([OH])(<-[OH2])[O:2][In:1](<-[OH2])([F])[F]", "etchant_smiles": "[ClH:3]", "numbered_atoms": "1 is the centre, 2 leaves it, and 3 or an atom like it attacks. Protons on N, O, S and halogens are free to move, so the names are of the starting forms.", "total_charge": 0, "method": {"search": "A learned potential (OrbMol-v2), with a correction for the solvent that we fitted to DFT, searched at random for the complexes, intermediates and saddles, with protons passing directly or by way of the other molecules. It kept only paths on which the named etchant breaks the named bond, though a water may bind the centre too, and which leave the cluster's other bonds whole. So an attack by another of the molecules, on another bond or on a capping group may be faster. It also left out structures with a further bridge to a metal, which can be much lower. Most of that search ran on a quicker network that we taught to copy the potential, which then refined the lowest. A second search tried more of the waters on each metal, and other ways of sharing them and their protons, at the minima and saddles of the likelier paths, and a third did so again at those that then seemed to decide the barrier. DFT converged those that seemed clearly lower, and ωB97M-V chose among them. B3LYP-D4 binds each of a metal's ligands about 10 kJ/mol more weakly than ωB97M-V. That, and its liking for H₃O⁺, were then allowed for in choosing those forms, the paths and the side wells. All structures are closed shells, so no path by way of radicals, or of the solid's own electrons and holes, was searched.", "structures_and_vibrations": "B3LYP-D4 in PySCF, in a C-PCM continuum of water with SMD's radii (but at least 2 Å for metals), then converged the lowest candidates, followed each saddle downhill to both its ends by relaxations in short steps, and gave the vibrations, by differences of its forces. Its basis is def2-SVP on H to F, and def2-TZVP on heavier atoms without the main groups' f functions, with diffuse functions on N, chalcogens and halogens. Every structure, vibration and energy here is from DFT or beyond. ", "energies": "Final energies are single points by PySCF, in the def2-TZVPD basis with density fitting, in SMD's continuum of water at 25 °C, with SMD18's radii for Br and I and at least 2 Å for each metal. Elements past Kr have def2's scalar-relativistic core potentials, and there is no other relativity, no spin–orbit coupling and no counterpoise correction. The second continuum is C-PCM, with 1.2 times the van der Waals radii (1.32 Å for H, and at least 2.4 Å for metals) and no surface tensions. The values in a vacuum are on the same structures. There most ions with two or more negative charges don't bind their last electrons, which only the basis holds in. CCSD(T) is a composite estimate of its basis limit in a vacuum, with ωB97M-V's solvation energy added: Hartree–Fock in quadruple zeta, MP2's correlation extrapolated from triple and quadruple zeta (both by PySCF), and Psi4's DLPNO-CCSD(T) less its local MP2 in triple zeta, with its normal cut-offs, but for a tight one on pairs and looser ones on triples. The bases are jun-cc-pV(n+d)Z for H, B to F and Al to Cl, cc-pwCVnZ for the d block, and aug-cc-pwCVnZ less its highest diffuse shell for the heavier p block, with core potentials from Cu on. The d block's outer cores and the heavier p block's d shells are correlated, and other cores are frozen. On 14 small reactions of ours, the local approximation was 0.014 eV (0.6% of their mean size) from canonical CCSD(T) on average, and at most 0.04 eV (3%), and bound every complex a little too weakly.", "charges_and_bond_orders": "Charges, Wiberg's bond orders (both in intrinsic atomic orbitals) and frontier levels are ωB97M-V's in SMD. Atoms are numbered by their lines in that point's own structure, and angles are in degrees.", "free_energies": "A free energy adds to each method's energy the zero-point and thermal terms of a rigid rotor and harmonic oscillator, with Grimme's free-rotor entropy for soft modes, at 1 mol/L. Each state is the lowest arrangement that was found for it, with no symmetry number or entropy of conformers, so values are for one bond. Changes of conformer and of hydrogen bonds, the moves of protons away from an intermediate's centre or within the reactants' and products' complexes, and a metal's uptake of water are all taken to be fast.", "barriers_and_rates": "The barrier is the largest rise in free energy along the path, from the separate reactants, their complex, or any intermediate that is reached before that rise's top. B3LYP-D4, with estimated thermal terms, judges which minima off the path are so reached. But where such a minimum seemed deep enough to raise the barrier, and its way in lay within about 30 kJ/mol of that top, ωB97M-V at 25 °C settles it for all methods. Every method's barrier is along the path that is lowest by ωB97M-V, which needn't be its own lowest. Rates are Eyring's, with no tunnelling or recrossing. The continuum is that of pure water at 25 °C at every temperature, which is a rough stand-in for a hot or concentrated bath, and its own entropy is counted in the energy. Bringing molecules together costs a gas's entropy here, so a barrier from the separate reactants probably grows too fast with temperature, by roughly 15 kJ/mol in 100 K, and these rates give no reliable activation energy."}, "known_errors": "These calculations missed their check against measurements, in every method. On 31 measured rates of molecules in water, ωB97M-V's barriers are 13 kJ/mol (17%) off on average, which is over a hundredfold in rate. It orders 49 of 53 clearly different pairs of molecules' rates rightly, but its differences are about as far off as the measured ones are large. Against 19 etch rates of Si, Ge and their compounds, each taken as one site's barrier, it's 27 kJ/mol (30%) off, and orders only 16 of 21 clear pairs rightly, so it doesn't predict selectivities. Its 22 activation energies are 30 kJ/mol (51%) too low on average. No molecule tested an oxidation, fluoride's attack on Si, or any bond of Si or Ge but Si–O, and nothing tested HfO₂, ZrO₂, a low-k film or any III–V compound but AlN. For metals, ωB97M-V's barriers are 15 kJ/mol (29%) too low on average for eight exchanges on dissolved Al and Ga. Against nine etch rates of metals' oxides they are 44 (54%) too low, and order only 8 of 14 clear pairs rightly. In our own tests, three new searches in place of the one, with an earlier and less thorough way of following them up, moved 102 barriers by 4 kJ/mol (6%) on average, 13 of them by over 10, and by at most 26. Converging and vibrating the structures again in a triple-zeta basis on every atom moved 21 smaller cases' barriers by 1.2 kJ/mol (1.4%) on average, and by at most 4. The forces leave out the grid's response. Adding it, on a finer grid, moved 34 structures' free energies by 0.3 kJ/mol on average (0.4% of a typical barrier), and by at most 3.", "separate_reactants": {"about": "The zero of every level is the cluster alone at 1 mol/L, and the etchant together with its waters at 1 mol/L, each in the continuum. That leaves out the coming together of Cl⁻ and H₃O⁺ from a dilute bath, whose free energy is +22 kJ/mol by ωB97M-V at 1 mol/L, from three waters round each. The cluster's form has OH(In) and OH(In)(In) in place of the named form's O(In)(In) and OH₂(In), since none was found that is clearly lower by ωB97M-V. Its metal has taken up no more water there, so the other levels include any that it then binds.", "cluster": {"centre": "In6", "centre's_charge": 1.76, "centre's_neighbours": [{"atoms": "In6–O5", "group": "OH(In), which leaves", "length_ang": 2.104, "bond_order": 0.42, "charge": -0.9, "hydrogen_bonds_accepted": 0}, {"atoms": "In6–O7", "group": "OH", "length_ang": 2.055, "bond_order": 0.54, "charge": -0.9, "hydrogen_bonds_accepted": 1, "angle_from_the_leaving_atom": 103}, {"atoms": "In6–F8", "group": "F", "length_ang": 2.02, "bond_order": 0.5, "charge": -0.69, "hydrogen_bonds_accepted": 0, "angle_from_the_leaving_atom": 108}, {"atoms": "In6–F9", "group": "F", "length_ang": 2.02, "bond_order": 0.49, "charge": -0.69, "hydrogen_bonds_accepted": 0, "angle_from_the_leaving_atom": 108}], "highest_filled_eV": -10.895, "lowest_empty_eV": -0.275, "imaginary_modes_counted_as_real_per_cm": ["20i"]}, "etchant_with_its_waters": {"molecules": "Cl⁻ + H₃O⁺ + 2 H₂O", "highest_filled_eV": -9.665}}, "mechanism": "binding first: the metal takes a new group, beside its waters or in place of one, and the bond breaks afterwards", "lowest_path_found": [{"point": "the reactants' complex", "molecules": "In₂H₁₃O₈F₂⁺ + Cl⁻", "free_energy_at_25_C_kJ_per_mol": {"ωB97M-V": -117.9, "PBE0-D3(BJ)": -96.2, "r²SCAN-D4": -118.5, "LC-ωPBE-D3(BJ)": -104.3, "ωB97M-V in C-PCM": -140.9}, "energy_without_thermal_terms_by_ωB97M-V_kJ_per_mol": -193.3, "centre": "In6", "centre's_charge": 1.65, "centre's_neighbours": [{"atoms": "In6–O5", "group": "OH(In), which leaves", "length_ang": 2.152, "bond_order": 0.38, "charge": -0.9, "hydrogen_bonds_accepted": 0}, {"atoms": "In6–F8", "group": "F", "length_ang": 2.096, "bond_order": 0.38, "charge": -0.67, "hydrogen_bonds_accepted": 1, "angle_from_the_leaving_atom": 90}, {"atoms": "In6–F9", "group": "F", "length_ang": 2.048, "bond_order": 0.46, "charge": -0.71, "hydrogen_bonds_accepted": 0, "angle_from_the_leaving_atom": 173}, {"atoms": "In6–O11", "group": "OH₂", "length_ang": 2.23, "bond_order": 0.32, "charge": -0.75, "hydrogen_bonds_accepted": 0, "angle_from_the_leaving_atom": 92}, {"atoms": "In6–O12", "group": "OH₂", "length_ang": 2.272, "bond_order": 0.27, "charge": -0.71, "hydrogen_bonds_accepted": 0, "angle_from_the_leaving_atom": 87}, {"atoms": "In6–O13", "group": "OH₂", "length_ang": 2.265, "bond_order": 0.28, "charge": -0.73, "hydrogen_bonds_accepted": 0, "angle_from_the_leaving_atom": 85}]}, {"point": "saddle 1", "what": "Between the two ends of its descents, In6–Cl10 forms.", "unstable_mode_per_cm": "68i", "that_mode_mostly_changes": ["In6–Cl10"], "free_energy_at_25_C_kJ_per_mol": {"ωB97M-V": -91.6, "PBE0-D3(BJ)": -63.8, "r²SCAN-D4": -90.3, "LC-ωPBE-D3(BJ)": -74.3, "ωB97M-V in C-PCM": -122.2}, "energy_without_thermal_terms_by_ωB97M-V_kJ_per_mol": -166.1, "centre": "In6", "centre's_charge": 1.59, "centre's_neighbours": [{"atoms": "In6–O5", "group": "OH(In), which leaves", "length_ang": 2.14, "bond_order": 0.39, "charge": -0.89, "hydrogen_bonds_accepted": 0}, {"atoms": "In6–O4", "group": "OH", "length_ang": 2.118, "bond_order": 0.45, "charge": -0.9, "hydrogen_bonds_accepted": 2, "angle_from_the_leaving_atom": 88}, {"atoms": "In6–F8", "group": "F", "length_ang": 2.054, "bond_order": 0.45, "charge": -0.71, "hydrogen_bonds_accepted": 0, "angle_from_the_leaving_atom": 161}, {"atoms": "In6–F9", "group": "F", "length_ang": 2.056, "bond_order": 0.44, "charge": -0.72, "hydrogen_bonds_accepted": 0, "angle_from_the_leaving_atom": 99}, {"atoms": "In6–Cl10", "group": "Cl", "length_ang": 3.261, "bond_order": 0.18, "charge": -0.68, "hydrogen_bonds_accepted": 3, "angle_from_the_leaving_atom": 78}, {"atoms": "In6–O13", "group": "OH₂", "length_ang": 2.29, "bond_order": 0.26, "charge": -0.72, "hydrogen_bonds_accepted": 0, "angle_from_the_leaving_atom": 84}]}, {"point": "intermediate 1", "what": "an intermediate with the bond whole, and a new group other than water on the metal", "molecules": "In₂H₁₃O₈ClF₂", "free_energy_at_25_C_kJ_per_mol": {"ωB97M-V": -138.1, "PBE0-D3(BJ)": -108.0, "r²SCAN-D4": -137.2, "LC-ωPBE-D3(BJ)": -121.4, "ωB97M-V in C-PCM": -173.7}, "energy_without_thermal_terms_by_ωB97M-V_kJ_per_mol": -200.3, "centre": "In6", "centre's_charge": 1.5, "centre's_neighbours": [{"atoms": "In6–O5", "group": "OH(In), which leaves", "length_ang": 2.153, "bond_order": 0.38, "charge": -0.91, "hydrogen_bonds_accepted": 0}, {"atoms": "In6–F8", "group": "F", "length_ang": 2.068, "bond_order": 0.43, "charge": -0.73, "hydrogen_bonds_accepted": 0, "angle_from_the_leaving_atom": 167}, {"atoms": "In6–F9", "group": "F", "length_ang": 2.122, "bond_order": 0.35, "charge": -0.67, "hydrogen_bonds_accepted": 1, "angle_from_the_leaving_atom": 95}, {"atoms": "In6–Cl10", "group": "Cl", "length_ang": 2.483, "bond_order": 0.63, "charge": -0.58, "hydrogen_bonds_accepted": 0, "angle_from_the_leaving_atom": 93}, {"atoms": "In6–O12", "group": "OH₂", "length_ang": 2.331, "bond_order": 0.23, "charge": -0.72, "hydrogen_bonds_accepted": 0, "angle_from_the_leaving_atom": 85}, {"atoms": "In6–O13", "group": "OH₂", "length_ang": 2.24, "bond_order": 0.29, "charge": -0.76, "hydrogen_bonds_accepted": 0, "angle_from_the_leaving_atom": 84}]}, {"point": "saddle 2", "what": "Between the two ends of its descents, In6–O5 breaks.", "unstable_mode_per_cm": "68i", "that_mode_mostly_changes": ["O5–In6"], "free_energy_at_25_C_kJ_per_mol": {"ωB97M-V": -99.2, "PBE0-D3(BJ)": -76.4, "r²SCAN-D4": -102.5, "LC-ωPBE-D3(BJ)": -85.7, "ωB97M-V in C-PCM": -131.9}, "energy_without_thermal_terms_by_ωB97M-V_kJ_per_mol": -161.0, "centre": "In6", "centre's_charge": 1.5, "centre's_neighbours": [{"atoms": "In6–O5", "group": "OH(In), which leaves", "length_ang": 3.023, "bond_order": 0.07, "charge": -0.9, "hydrogen_bonds_accepted": 1}, {"atoms": "In6–F8", "group": "F", "length_ang": 2.074, "bond_order": 0.41, "charge": -0.73, "hydrogen_bonds_accepted": 0, "angle_from_the_leaving_atom": 79}, {"atoms": "In6–F9", "group": "F", "length_ang": 2.12, "bond_order": 0.34, "charge": -0.67, "hydrogen_bonds_accepted": 1, "angle_from_the_leaving_atom": 84}, {"atoms": "In6–Cl10", "group": "Cl", "length_ang": 2.432, "bond_order": 0.7, "charge": -0.54, "hydrogen_bonds_accepted": 0, "angle_from_the_leaving_atom": 160}, {"atoms": "In6–O12", "group": "OH₂", "length_ang": 2.24, "bond_order": 0.29, "charge": -0.75, "hydrogen_bonds_accepted": 0, "angle_from_the_leaving_atom": 55}, {"atoms": "In6–O13", "group": "OH", "length_ang": 2.093, "bond_order": 0.49, "charge": -0.91, "hydrogen_bonds_accepted": 1, "angle_from_the_leaving_atom": 84}]}, {"point": "the products' complex", "molecules": "InH₆O₃ClF₂ + InH₇O₅", "free_energy_at_25_C_kJ_per_mol": {"ωB97M-V": -110.7, "PBE0-D3(BJ)": -90.3, "r²SCAN-D4": -112.4, "LC-ωPBE-D3(BJ)": -99.5, "ωB97M-V in C-PCM": -142.4}, "energy_without_thermal_terms_by_ωB97M-V_kJ_per_mol": -173.2, "centre": "In6", "centre's_charge": 1.51, "centre's_neighbours": [{"atoms": "In6–O5", "group": "OH₂(In), which leaves", "length_ang": 4.146, "bond_order": 0, "charge": -0.74, "hydrogen_bonds_accepted": 0}, {"atoms": "In6–O7", "group": "OH₂", "length_ang": 2.219, "bond_order": 0.31, "charge": -0.76, "hydrogen_bonds_accepted": 0}, {"atoms": "In6–F8", "group": "F", "length_ang": 2.069, "bond_order": 0.43, "charge": -0.73, "hydrogen_bonds_accepted": 0}, {"atoms": "In6–F9", "group": "F", "length_ang": 2.105, "bond_order": 0.37, "charge": -0.66, "hydrogen_bonds_accepted": 1}, {"atoms": "In6–Cl10", "group": "Cl", "length_ang": 2.46, "bond_order": 0.66, "charge": -0.56, "hydrogen_bonds_accepted": 0}, {"atoms": "In6–O11", "group": "OH₂", "length_ang": 2.317, "bond_order": 0.24, "charge": -0.72, "hydrogen_bonds_accepted": 0}, {"atoms": "In6–O12", "group": "OH₂", "length_ang": 2.22, "bond_order": 0.3, "charge": -0.76, "hydrogen_bonds_accepted": 0}]}], "barrier": {"at_25_C_kJ_per_mol": {"ωB97M-V": 39.0, "PBE0-D3(BJ)": 32.4, "r²SCAN-D4": 34.7, "LC-ωPBE-D3(BJ)": 35.7, "ωB97M-V in C-PCM": 41.9}, "range_over_the_methods_kJ_per_mol": 9.5, "that_range_as_percent_of_ωB97M-V's_barrier": 24, "by_ωB97M-V_it_runs": "from intermediate 1 to saddle 2", "its_parts_by_ωB97M-V_kJ_per_mol": {"energy_in_a_vacuum": 43.0, "the_continuum": -3.7, "zero_point_energy": -2.7, "thermal_enthalpy": -2.8, "minus_T_times_entropy": 5.2}, "the_same_rise_by_the_structures'_B3LYP-D4_kJ_per_mol": 34.4}, "rates": [{"celsius": 25, "barrier_by_ωB97M-V_kJ_per_mol": 39.0, "log10_of_the_rate_per_second_with_1_mol_per_L_of_etchant_with_its_parts_together": {"ωB97M-V": 6.0, "PBE0-D3(BJ)": 7.1, "r²SCAN-D4": 6.7, "LC-ωPBE-D3(BJ)": 6.5, "ωB97M-V in C-PCM": 5.5}}, {"celsius": 80, "barrier_by_ωB97M-V_kJ_per_mol": 40.1, "log10_of_the_rate_per_second_with_1_mol_per_L_of_etchant_with_its_parts_together": {"ωB97M-V": 6.9, "PBE0-D3(BJ)": 8.0, "r²SCAN-D4": 7.6, "LC-ωPBE-D3(BJ)": 7.4, "ωB97M-V in C-PCM": 6.5}}], "net_reaction": {"about": "That bond's reaction with the neutral reagent, between separate molecules in the continuum with no explicit water, each at 1 mol/L but for water, which is pure. The form of [OH][In]([OH])(<-[OH2])[O][In](<-[OH2])([F])[F] that is used has OH(In) and OH(In)(In) in place of the named form's O(In)(In) and OH₂(In), since none was found that is clearly lower by ωB97M-V. Against eight measured equilibria, ωB97M-V's net reactions are 28 kJ/mol (109%) too favourable for the four in which HF replaces a borate's OH, and 6 (47%) off on average for the rest.", "smiles": "Cl + [OH][In]([OH])(<-[OH2])[O][In](<-[OH2])([F])[F] >> [OH2]->[In]([F])([F])[Cl] + [OH][In]([OH])([OH])<-[OH2]", "free_energy_at_25_C_kJ_per_mol": {"ωB97M-V": -41.2, "PBE0-D3(BJ)": -39.9, "r²SCAN-D4": -37.1, "LC-ωPBE-D3(BJ)": -35.0, "CCSD(T)": -40.2, "ωB97M-V in C-PCM": -34.2}, "energy_without_thermal_terms_by_ωB97M-V_kJ_per_mol": -28.7}, "other_saddles_or_held_points": {"about": "These are the structures' own B3LYP-D4 energies, with no thermal terms, above the reactants' complex. None is on the paths above.", "list": [{"between": ["intermediate 1", "an intermediate with the bond whole, and a new group other than water on the metal"], "is_a_saddle": true, "energy_kJ_per_mol": 31.9, "changing_bonds_ang": ["O–H 1.20", "O–H 1.23"]}, {"between": ["the products' complex", "an intermediate with the bond whole, and a new group other than water on the metal"], "is_a_saddle": true, "energy_kJ_per_mol": 33.3, "changing_bonds_ang": ["O–In 3.28"]}]}, "starts_in_the_search": 12129, "series": ["MF₂(H₂O)–OM(OH)₂(H₂O), in which what changes is the element M", "InF₂(H₂O)–OIn(OH)₂(H₂O) with each etchant"], "structures_ang": {"the separate cluster": ["O 1.455 0.121 -2.540", "In 1.327 -0.448 -0.591", "O -0.457 -1.695 -0.460", "O 2.696 -1.339 0.618", "O 0.525 1.261 0.388", "In -1.472 1.503 1.004", "O -2.340 -0.294 0.511", "F -2.217 3.145 0.092", "F -1.458 1.892 2.985", "H 1.943 -0.552 -3.041", "H -0.334 -2.479 0.102", "H 1.163 1.693 0.980", "H 3.524 -1.465 0.128", "H -1.268 -1.174 -0.079", "H -3.086 -0.170 -0.097"], "the reactants' complex": ["O 0.377 -0.756 -2.480", "In 0.522 1.123 -1.607", "O 0.883 2.965 -2.406", "O 2.672 0.610 -1.006", "O 0.086 0.882 0.468", "In 0.195 -1.067 1.377", "O -1.707 1.375 -1.999", "F 2.185 -1.235 0.739", "F 0.227 -2.806 2.457", "Cl -3.484 -0.789 -0.674", "O -0.579 -2.052 -0.468", "O 0.786 0.004 3.292", "O -1.951 -0.695 2.000", "H 1.253 -1.068 -2.754", "H 1.837 3.140 -2.399", "H 2.595 -0.106 -0.309", "H 3.135 1.351 -0.583", "H -2.060 2.239 -1.728", "H -0.749 1.319 0.700", "H -2.283 0.696 -1.553", "H -1.538 -1.840 -0.571", "H -0.153 -1.625 -1.295", "H 1.173 0.883 3.135", "H 1.434 -0.474 3.838", "H -2.298 -1.362 2.616", "H -2.557 -0.710 1.210"], "saddle 1": ["O 0.712 0.442 -3.481", "In 0.506 0.427 -1.440", "O -0.907 -1.353 -1.260", "O 0.480 -2.258 0.767", "O 0.489 0.693 0.680", "In -0.124 -0.755 2.132", "O 2.112 -1.087 -0.908", "F -1.325 -1.982 3.258", "F 1.445 -0.568 3.448", "Cl -2.960 0.008 0.715", "O 1.903 2.222 -1.422", "O -1.355 1.745 -1.339", "O -1.234 1.014 3.072", "H 0.160 -0.258 -3.862", "H -1.730 -1.044 -0.818", "H 2.359 -1.651 -1.659", "H 0.488 -3.144 1.160", "H 2.490 2.258 -0.647", "H 0.209 1.588 0.924", "H 1.663 -1.689 -0.234", "H 2.483 2.288 -2.199", "H -0.472 -1.926 -0.556", "H -1.837 1.806 -2.181", "H -1.986 1.338 -0.692", "H -1.501 0.852 3.993", "H -2.066 1.032 2.549"], "intermediate 1": ["O 1.317 -1.247 -0.925", "In 0.357 0.586 -1.256", "O -0.381 2.398 -1.940", "O 1.993 1.511 0.020", "O -0.982 0.302 0.431", "In -0.405 -0.219 2.439", "O -1.090 -0.541 -2.711", "F 0.069 -1.153 4.222", "F 1.398 0.901 2.412", "Cl -1.811 1.570 3.433", "O 1.799 0.831 -3.078", "O -2.188 -1.718 2.360", "O 0.697 -1.898 1.448", "H 1.002 -1.916 -1.551", "H -1.026 2.738 -1.302", "H 1.803 1.318 0.991", "H 2.068 -0.014 -3.475", "H -1.766 0.054 -3.078", "H -1.657 0.999 0.451", "H -1.584 -1.256 -2.277", "H 2.011 2.478 -0.065", "H 1.425 1.354 -3.806", "H -2.836 -1.488 1.672", "H -2.698 -1.774 3.186", "H 1.508 -2.141 1.922", "H 0.977 -1.674 0.476"], "saddle 2": ["O 0.985 1.257 -2.936", "In -0.011 0.733 -1.207", "O 0.395 -1.472 -1.422", "O -1.967 0.474 -2.441", "O -1.116 0.257 0.489", "In 0.371 -1.420 2.517", "O 1.841 1.112 -0.026", "F -0.739 -0.174 3.749", "F 1.109 -2.432 0.807", "Cl 0.855 -3.200 4.103", "O -0.661 2.940 -0.890", "O -1.616 -1.933 1.619", "O 1.907 -0.026 2.241", "H 0.375 1.238 -3.688", "H 0.707 -1.884 -0.556", "H -2.607 -0.117 -2.009", "H -1.823 0.098 -3.326", "H 2.659 0.880 -0.493", "H -1.504 1.035 0.915", "H 1.878 0.645 0.899", "H -0.746 3.204 0.042", "H -0.036 3.573 -1.282", "H -1.565 -2.695 1.017", "H -1.626 -1.094 1.034", "H 1.851 0.659 2.925", "H 1.084 -1.657 -2.080"], "the products' complex": ["O 1.753 0.911 -0.965", "In 2.061 -0.806 0.177", "O 3.698 -2.033 0.015", "O 0.553 -1.147 1.570", "O 0.953 -2.046 -1.357", "In -2.267 0.539 -0.985", "O -0.541 1.733 -0.264", "F -3.943 -0.656 -1.184", "F -1.061 -0.728 -2.157", "Cl -2.802 2.147 -2.768", "O -3.415 1.864 0.530", "O -1.826 -0.671 0.824", "O 3.075 0.632 1.720", "H 1.739 0.684 -1.907", "H 4.380 -1.732 0.634", "H 0.729 -0.672 2.396", "H -2.271 -1.533 0.801", "H 0.393 1.418 -0.591", "H 0.659 -2.909 -1.023", "H -0.611 2.675 -0.485", "H -3.438 1.455 1.413", "H -4.346 2.016 0.294", "H -0.847 -0.850 1.110", "H 0.127 -1.563 -1.671", "H 3.398 0.179 2.517", "H 3.849 1.094 1.356"]}, "run_times": ["search by a learned potential (OrbMol-v2) plus a model of solvation (26 atoms): 887 s on 32 vCPUs (AMD EPYC).", "convergence of saddles, with the descents to their ends, by B3LYP-D4 in C-PCM water, in PySCF, 6 runs (26 atoms): 621 to 990 s each on 16 vCPUs (AMD EPYC).", "relaxation of the lowest candidates by B3LYP-D4 in C-PCM water, in PySCF, 5 runs (26 atoms): 201 to 688 s each on 16 vCPUs (AMD EPYC, Intel Xeon).", "search by a learned potential (OrbMol-v2) plus a model of solvation, 8 runs (11 to 26 atoms): 68 to 1,413 s each on 16 vCPUs (AMD EPYC, Intel Xeon).", "vibrations by B3LYP-D4 in C-PCM water, in PySCF, 6 runs (26 atoms): 539 to 846 s each on 32 vCPUs (AMD EPYC, Intel Xeon).", "def2-TZVPD single points in PySCF, in four functionals in SMD water, and in ωB97M-V also in C-PCM and a vacuum, 11 runs (26 atoms): 683 to 1,217 s each on 8 vCPUs (AMD EPYC, Intel Xeon).", "relaxation of the lowest candidates by B3LYP-D4 in C-PCM water, in PySCF, 3 runs (15 atoms): 121 to 357 s each on 8 vCPUs (AMD EPYC, Intel Xeon).", "vibrations by B3LYP-D4 in C-PCM water, in PySCF, 2 runs (15 atoms): 241 to 536 s each on 16 vCPUs (AMD EPYC).", "def2-TZVPD single points in PySCF, in four functionals in SMD water, and in ωB97M-V also in C-PCM and a vacuum, 6 runs (2 to 15 atoms): 9 to 507 s each on 4 vCPUs (AMD EPYC).", "relaxation of the lowest candidates by B3LYP-D4 in C-PCM water, in PySCF, 4 runs (2 to 11 atoms): 16 to 324 s each on 4 vCPUs (AMD EPYC, Intel Xeon).", "vibrations by B3LYP-D4 in C-PCM water, in PySCF, 4 runs (2 to 11 atoms): 7 to 196 s each on 4 vCPUs (AMD EPYC).", "search by a learned potential (OrbMol-v2) plus a model of solvation, 3 runs (2 to 10 atoms): 9 to 211 s each on 4 vCPUs (AMD EPYC)."]}